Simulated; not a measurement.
{"formula": "GdRh", "space_group": "Pm-3m", "property": "sound speeds, the Debye temperature, and rough estimates of the thermal conductivity", "method": {"name": "Christoffel's equation for sound, starting from the crystal as relaxed in vdW-DF3-opt2", "program": "VASP 6.6.1", "run_in": "vdW-DF3-opt2", "by_quantity": ["Debye temperature, longitudinal speed of sound, transverse speed of sound: vdW-DF3-opt2, from the elastic constants"], "in_general": "The elastic constants, from strained cells in the ground state's own method, give the speeds and the Debye temperature. Cahill's model gives the conductivity of a glass, and Slack's formula a rough one for the crystal, with no scattering calculated and the anharmonicity guessed from Poisson's ratio. In our test on 51 measured crystals, with r²SCAN's elastic constants, Slack's was typically off by a factor of 2.6, either way. The ground state's own program gives the stresses. Our own scripts fit the elastic constants to them, and apply the published formulas."}, "values": {"longitudinal_sound_speed_of_a_polycrystal_in_km/s": 3.73, "shear_sound_speed_of_a_polycrystal_in_km/s": 1.6, "Debye_mean_of_the_sound_speeds_in_km/s": 1.81, "highest_sound_speed_in_any_direction_in_km/s": 3.79, "lowest_sound_speed_in_any_direction_in_km/s": 1.48, "acoustic_impedance_of_a_polycrystal_in_MRayl": 40.0, "Debye_temperature_from_the_elastic_constants_in_K": 198, "least_lattice_thermal_conductivity_at_300_K_by_Cahill's_model_in_W/(m_K)": 0.5, "lattice_thermal_conductivity_at_300_K_by_Slack's_formula_in_W/(m_K)": null}, "structure": {"cell": {"a": 3.43}, "sites": [["Gd", "1a", 0, 0, 0], ["Rh", "1b", 0.5, 0.5, 0.5]], "relaxed_in": "vdW-DF3-opt2", "starting_structure": "a measured one from the Crystallography Open Database"}, "notes_on_the_results": {"notes": ["Sound, from the elastic constants by VASP's vdW-DF3-opt2: in a polycrystal 3.73 km/s lengthwise and 1.60 in shear, from a bulk modulus of 113 GPa, a shear modulus of 27.6 GPa and a density of 10.70 g/cm³. Its acoustic impedance is 40.0 MRayl.", "The three waves' speeds in km/s are 3.66, 1.70 and 1.70 along a. Over all directions they range from 1.48 to 3.79.", "Debye temperature: 198 K, from a mean speed of 1.81 km/s, which is over the single crystal's directions and weights the slowest waves most.", "Cahill's model gives 0.50 W/(m K) at 300 K for the conductivity that its lattice would have as a glass, which is roughly the least that it could have.", "In vdW-DF3-opt2 it is a metal, whose electrons carry and scatter heat, so Slack's estimate is left out."]}, "run_times": {"this_calculation": ["The learned potential PET-OMat, finite-difference Hessian to precondition DFT's relaxation, 3 runs (2 atoms): 1 s each on 4 vCPUs (AMD EPYC), summing to 3 s.", "VASP, vdW-DF3-opt2 relaxation in a fixed cell for the elastic constants, 3 runs (2 atoms, 24×24×24 k-mesh, spin-polarised, 1 step): 2.2 to 25 min each on 16 vCPUs (AMD EPYC), summing to 49 min.", "Together these used 13 vCPU-hours."]}}